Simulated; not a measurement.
{"formula": "CuAlO(AsO4)", "space_group": "P2_1/c", "property": "lattice thermal conductivity", "of": {"temperature_K": 600}, "method": {"name": "the phonons' Boltzmann equation with three-phonon, four-phonon and isotope scattering but none by spins, and wave-like tunnelling between branches, on forces from r²SCAN", "program": "The DFT code, phono3py 4.13 and FourPhonon 1.3, with our own scripts for the force constants", "known_error": "In our test of r²SCAN near 300 K on 44 crystals that are bonded in three dimensions, it lay typically 13% above single crystals' measured values and 50% above polycrystals', and one in ten was off by a factor of 2. None of those was a metal or a magnet, or held hydrogen."}, "notes": ["The conductivity is a mean over directions, for the perfect lattice as it is at 0 K, whether or not that survives to this temperature.", "The force constants were fitted to the forces in 70 randomly displaced supercells, with Born charges found by perturbation theory with PBEsol+U, on the crystal as relaxed in that, with a U of 7 eV on Cu.", "The forces are those of the antiferromagnetic state that was calculated, at 0 K. Heat that the spins carry is left out, and so is their scattering of phonons. That scattering would lower the lattice's part, above all where the spins are disordered. In our test at 300 K, MnF₂, MnO and MnTe, and NiO and Fe₂O₃ with a U, came out at 0.7 to 1.4 times their measured conductivities, but Cr₂O₃ at 3.4 times.", "The strongest bonds set the cubic forces' share, which says little of a loosely held atom.", "The carriers' medians are weighted by the heat that each mode carries, and that of the free path needn't be the product of the other two. These medians follow whichever modes still carry the heat, so more scattering can raise them.", "Branches are counted from the lowest at each wavevector.", "The phonons' mesh has 175 wavevectors, and a listed mode's share of the heat is that of all its equivalent wavevectors together. The modes nearest Γ also stand for the longer waves that the mesh misses, so their shares, and those of the lowest frequencies, depend on the mesh. The four-phonon rates are sampled at random, so the lifetime and share of a mode that is scattered mostly that way can be far off.", "Tunnelling between branches is in the conductivity, and is left out of the shares of the heat and of the medians.", "An element's sites are numbered in the order in which the structure lists them.", "The heat capacity and the diffusivity too are the vibrations' alone.", "Wavevectors q are in the reciprocal axes of the conventional cell.", "The remaining notes are on the crystal's structure and ground state.", "r²SCAN can choose the wrong magnetic order, or give one to a crystal that really has none."], "caution": "The crystal's structure or ground state is in some doubt; see the notes after the results.", "structure": {"cell": {"a": 7.331, "b": 10.206, "c": 5.642, "beta": 100.26}, "sites": [["Cu", "4e", 0.0395, 0.1403, 0.0898], ["Al", "4e", 0.3535, 0.178, 0.5632], ["As", "4e", 0.2267, 0.6099, 0.9222], ["O", "4e", 0.0678, 0.6941, 0.0416], ["O", "4e", 0.1279, 0.5406, 0.6533], ["O", "4e", 0.2632, 0.2224, 0.2661], ["O", "4e", 0.3045, 0.0125, 0.6131], ["O", "4e", 0.405, 0.7032, 0.8757]], "relaxed_in": "r²SCAN", "starting_structure": "a measured one from the Crystallography Open Database"}, "values": {"conductivity_W_per_m_K": 3.4, "conductivity_by_axis_W_per_m_K": {"a": 3.1, "b": 4.0, "c": 2.8}, "principal_conductivities_W_per_m_K": [2.5, 3.7, 4.0], "isotopically_pure_conductivity_W_per_m_K": 3.4, "conductivity_in_100_nm_grains_W_per_m_K": 2.6, "conductivity_by_axis_within_one_100_nm_grain_W_per_m_K": {"a": 2.4, "b": 3.1, "c": 2.1}, "frequency_below_which_heat_is_carried_in_100_nm_grains_cm-1": {"50%": 63, "90%": 244}, "percent_of_heat_by_the_lowest_three_branches_in_100_nm_grains": 64, "lattice_thermal_diffusivity_mm2_per_s": 1.2, "isochoric_heat_capacity_MJ_per_m3_K": 2.85, "heat_carriers": {"median_free_path_nm": 27, "median_speed_km_per_s": 2.7, "median_lifetime_ps": 8.8, "percent_of_heat_capacity_that_carries_half_the_heat": 0.59}, "frequency_below_which_heat_is_carried_cm-1": {"50%": 54, "90%": 200}, "percent_of_heat_by_frequency_cm-1": {"0 to 50": 45, "50 to 100": 35, "100 to 150": 6, "150 to 200": 4, "200 to 250": 3, "250 to 300": 2, "over 300": 5}, "percent_of_heat_by_branch": {"1": 25, "2": 33, "3": 16, "4": 4, "5": 2, "6": 1, "7 to 96": 20}, "modes_that_carry_the_most_heat": [{"branch": 2, "at": "q = (0, 1/5, 1/7)", "equivalent_wavevectors": 4, "frequency_cm-1": 38, "speed_km_per_s": 3.5, "lifetime_ps": 23, "percent_of_heat": 3.8}, {"branch": 2, "at": "q = (0, 1/5, 0)", "equivalent_wavevectors": 2, "frequency_cm-1": 22, "speed_km_per_s": 3.4, "lifetime_ps": 54, "percent_of_heat": 3.6}, {"branch": 1, "at": "q = (0, 1/5, 0)", "equivalent_wavevectors": 2, "frequency_cm-1": 18, "speed_km_per_s": 2.7, "lifetime_ps": 82, "percent_of_heat": 3.4}, {"branch": 1, "at": "q = (0, 0, 1/7)", "equivalent_wavevectors": 2, "frequency_cm-1": 24, "speed_km_per_s": 2.9, "lifetime_ps": 46, "percent_of_heat": 3.1}, {"branch": 2, "at": "q = (1/5, 1/5, 0)", "equivalent_wavevectors": 4, "frequency_cm-1": 40, "speed_km_per_s": 3.5, "lifetime_ps": 18, "percent_of_heat": 3.1}, {"branch": 2, "at": "q = (1/5, 0, 0)", "equivalent_wavevectors": 2, "frequency_cm-1": 31, "speed_km_per_s": 3.3, "lifetime_ps": 30, "percent_of_heat": 2.8}, {"branch": 1, "at": "q = (1/5, 1/5, 0)", "equivalent_wavevectors": 4, "frequency_cm-1": 32, "speed_km_per_s": 2.8, "lifetime_ps": 20, "percent_of_heat": 2.2}, {"branch": 2, "at": "q = (1/5, 0, −1/7)", "equivalent_wavevectors": 2, "frequency_cm-1": 33, "speed_km_per_s": 2.9, "lifetime_ps": 30, "percent_of_heat": 2.0}], "heat_capacity_weighted_anharmonic_linewidth_percent_of_frequency": 3.3, "cubic_forces_at_classical_thermal_displacements_percent_of_harmonic": 21, "four_phonon_percent_of_heat_carrying_phonons_scattering": 20, "tunnelling_percent_of_conductivity": 19}, "ground_state": {"method": "r²SCAN", "program": "dft", "energy_above_hull_meV_per_atom": 0, "magnetic_order": "antiferromagnetic"}, "notes_on_the_results": {"notes": ["The direction of the lowest principal value lies 30° from c.", "The conductivity would be 24% higher without four-phonon scattering, and unchanged in the relaxation-time approximation.", "Our own correction for the longest sound waves, which phono3py's mesh samples poorly, gives 14% of the conductivity.", "The grains' walls are taken to scatter every phonon. The conductivity in grains includes 0.64 W/(m K) of tunnelling, which was calculated again with the walls' scattering added to the modes' widths. The values by axis within one grain include tunnelling.", "Tunnelling isn't calculated again for the mean values without four-phonon scattering and with one isotope of each element, but is held at 0.64 W/(m K).", "By the fitted force constants, the lowest optical mode at Γ is 68 cm⁻¹, with 35% of its kinetic energy on O (12% on O3), 31% on As, 23% on Cu and 11% on Al; and the lowest mode of the waves that double the cell, at q = (0, 1/2, 0), is 44 cm⁻¹, moving the atoms mostly along c, with 33% of its kinetic energy on O, 30% on As, 26% on Cu and 11% on Al. A mode can be low because its atoms are heavy, so these shares needn't show which atom is held most loosely.", "A separate calculation of its harmonic spectrum, by frozen waves, found no imaginary mode at its own wavevectors.", "The remaining notes are on the crystal's structure and ground state.", "Without a U, the gap in r²SCAN of a compound with moments on an open d shell can be several times too narrow."]}, "run_times": {"this_property": ["Drawing of randomly displaced supercells: 4 s on 4 vCPUs (Intel Xeon).", "r²SCAN single point, 74 runs (spin-polarised): from 26 s (96 atoms, 6 k-points) to 3.0 min (160 atoms, 12 k-points) on 16 vCPUs (AMD EPYC), summing to 76 min.", "PBEsol+U single point, 2 runs (32 atoms, 24 k-points, spin-polarised): 30 to 34 s each on 4 vCPUs (AMD EPYC).", "PBEsol+U single point (32 atoms, 108 k-points, spin-polarised): 42 s on 16 vCPUs (AMD EPYC).", "PBEsol+U search for the lowest filling of the orbitals (32 atoms, 6 k-points, spin-polarised, light settings): 33 s on 4 vCPUs (AMD EPYC).", "PBEsol+U relaxation (32 atoms, 24 k-points, spin-polarised, 6 steps): 27 s on 16 vCPUs (AMD EPYC).", "PBEsol+U single point with band energies, 2 runs (32 atoms, 108 k-points, spin-polarised): 57 s (bands at 29 k-points) and 70 s (bands at 68 k-points) on 16 vCPUs (AMD EPYC).", "PBEsol+U DFPT permittivity and Born charges with their ground state (32 atoms, 40 k-points, further k-points of its own for the field's response, spin-polarised): 2.3 min on 16 vCPUs (AMD EPYC).", "phono3py and FourPhonon, phonon Boltzmann transport with three-phonon scattering and randomly sampled four-phonon processes, after a fit of force constants to given forces (32 atoms, 175 three-phonon q-points): 16 min on 16 vCPUs (Intel Xeon).", "Together these used 26 vCPU-hours."]}}